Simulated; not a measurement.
{"film": "amorphous SnO₂", "defect": "a proton", "series": "Protons in whole cells of amorphous oxides, from film to film", "method": "Plane-wave PAW DFT in our DFT code, at the one k-point (¼, ¼, ¼) and at the film's own fixed lattice. r²SCAN found the structures, with the middle of a smooth cutoff at 330 eV in the searches and then at 540 eV. HSE06, DD-PBE0 and HISS are single points at those structures, at 510 eV. DD-PBE0 has 1/ε∞ = 0.259 of exact exchange, by the film's calculated ε∞, and HISS is a double range-separated hybrid. An even number of electrons was relaxed without spin, and then tested for a lower magnetic state in r²SCAN, but not in the hybrids. \"HSE06, relaxed\" has each structure converged again in HSE06. The search alone was at the k-point (½, ½, ½). A site is named by the metals about its O in the perfect film. The proton was relaxed from three starts on every O, and from more on the lower ones, with no anneal of the film. The hydride was relaxed in holes throughout the cell, and again about the lowest. A minimum or a hop wasn't kept if its atoms that move over 0.5 Å are 20 or more, and form a chain across the cell, and so join their own images. A glass can relax for good when it's disturbed. So at low or limiting minima the defect was undone and the film relaxed, and any gain of over 0.05 eV was added back there, and at each minimum that is nearer to that film than to the first. That test can miss a gain, so a low site may still owe some of its depth to one. It can also find a gain that a form hadn't taken, which puts that form too high. At −1, H was also searched throughout the cell as a hydroxyl beside two electrons that metals trap, mostly by drawing two metals together as the O between them made way, or by making room for a lone pair on any Sn, Sb or Ge. That search was at (¼, ¼, ¼), and passed over any form whose undoing left the glass itself lower. Each such form has its own correction for images. It had no hops, so how fast it arises is unknown. Hops between those minima were then tried in rounds, the likeliest to carry the flow first, by nudged elastic bands or from guessed saddles, and each saddle was converged and relaxed down both sides. It gets the lesser of their gains, and lies no lower than either. A converged elastic band also joins its own ends, at its top, and a low one that failed to was run longer, with twice the images. A band can step over a narrow saddle or a gain, or pass through a minimum or a hop that spans the cell, and so may join its ends too low. The search paired only minima whose O lie within 3.5 Å in the perfect film, and tried at most two hops between two O. But the film can shift two O together, so a last stage also allowed pairs whose O lie further apart, and any hop that was guessed to be low. It tried those that were likely to lower the way across, in up to six rounds. The long-range barrier is the top of the lowest way that was found from a site to its own periodic image, over the cell's lowest site, without the zero-point energy. The diffusivity D is that of one defect in equilibrium on the whole periodic network, as the mean of three axes. The search aims at the lowest way in any direction, so D is often that of one channel, which repeats from cell to cell. Rates are from harmonic transition-state theory with quantum modes and no thermal expansion, times Skodje and Truhlar's tunnelling factor for a parabolic barrier. A prefactor is one saddle's rate divided by exp(−barrier/kT), so it includes the zero-point energy, which the barrier leaves out. Every method's rate has r²SCAN's prefactor, in which any other mode within 15 cm⁻¹ of zero counts as 15. The modes are the whole cell's, at the search's settings. A site's share of the time includes its vibrations' free energy, and a rate from the lowest site counts only for that site's share. Only the sites and saddles that matter most were converged at 540 eV, and have their own hybrids and modes. The rest keep the search's energies, moved as those moved on average, though a hybrid can reorder them by a few tenths of an eV. A step's free energy is never taken as lower than that of either end. Where unconverged minima more than halved D in that way, the weightiest were converged too. A missed hop would make D too low, and a missed deeper site too high. A real film also has rarer and deeper sites than one cell, and other defects that trap, so fewer defects should move more slowly there. A formation energy has the Fermi level at the same method's conduction edge, with the atoms at rest, counts O from ½O₂ and H from ½H₂, and has Kumagai and Oba's correction for a charge's images, as the mean over the cell's converged structures at that charge. The level is the Fermi level at which the lowest forms that were found at the two charges tie, wherever they lie in the cell. It's counted from that edge, so one in the gap is negative. D at the edge is for the Fermi level at the conduction edge, if the proton freely becomes the cell's lowest hydride or, where that was searched, its lowest hydroxyl beside two trapped electrons, which are assumed not to move. It counts H's own three modes in each. A hydride can in fact hop, which may raise it by several decades where the (+1/−1) level is in the gap, while a lower form at −1 would lower it. A metal counts as bonded to O and to H within 2.6 and 2.35 Å for Sn. A bond to O is broken or made if it passes that by 0.15 Å on both sides. Each quantity is over those cells that have it.", "film's_making": "The film is modelled by 6 cubic and periodic cells of 156 atoms, with no surface and no hydrogen of their own. They're fully oxidised (Sn at +4), so no cation dopes them, and they have no carriers. A learned potential cooled each from a melt, at 30 K/ps from 1,900 to 700 K, at no pressure. r²SCAN relaxed the cells to zero pressure, though a cube keeps a shear stress, mostly of 1 to 2 GPa, and aged them: it put a vacancy (neutral, and +2) or a proton at each O, or a hydride beside each metal atom, relaxed, undid that and relaxed again, and kept forms that were over 0.04 eV lower with no O–O or metal–metal bond. A wider search can still find lower ones. A sputtered or ALD film isn't made so, and its structure may differ.", "known_errors": {"sites": "The following tests are of the same methods in amorphous In–Ga–Zn oxides, and not in this film. In six cells of different compositions, r²SCAN's search for the proton went on with more starts at every O and about 70% more hops, which lowered the lowest site in one, by 0.06 eV. An anneal by a learned potential, of 32 ps at up to 900 K, then led to a deeper site in two, by 0.12 and 0.18 eV (9 and 15% of the long-range barrier), or in all six, by up to 0.5, if changes that span the cell count. None of those cells was of lowered density. Some of a site's depth in a hybrid may be a gain of the film's that r²SCAN lacks. The remaining tests were of defects at single sites in such films. Forms in five compositions were relaxed again in cells eight times as large, in r²SCAN at the lower cutoff and with no new search. Some bare vacancies then gave their electrons to the band, and fell by 0.4 to 1.5 eV (30% of r²SCAN's gap or more), so the small cell can hold forms that a film wouldn't. They were all three neutral ones whose filled level lay within 0.3 eV of the conduction edge, three of 13 from there to 0.7, and seven of nine at +1 within 0.6, but none of 13 deeper forms. With electrons kept at the defect, 39 levels moved by 0.05 eV (root mean square; 4% of that gap), and 81 formation energies by 0.06, but 20 others, in which more than five atoms move over 0.5 Å, by 0.18 (15%). At the same structures, 16 r²SCAN levels differed in VASP by 0.04 eV, and 40 formation energies by 0.07 (root mean squares; 3 and 5% of the gap). From each method's conduction edge, 29 levels lay on average 0.57 eV higher in r²SCAN than in the RPA with G₀W₀'s edge, and 0.40 higher in HSE06 (19 and 14% of G₀W₀'s gap). DD-PBE0's and HISS's differed from the RPA's by 2 and 5% of it (root mean squares), though their gaps are 17% wider. Those tests were made before the hydroxyl was searched at −1. With about twice the starts its energy stayed within 0.05 eV at 17 of 24 sites, fell at six, by up to 0.3 eV (about 25% of r²SCAN's gap), and rose at one, by 0.4. A site then also starts from the whole cell's other minima, which lowered about one in eight, by a median of 0.3 eV and up to 1.2. Others may be missed by as much. In cells eight times as large, 20 forms with two electrons trapped beside one H were relaxed again too. Five of the nine whose filled level lay over r²SCAN's conduction edge or within 0.3 eV of it gave them to the band, but none of 11 deeper ones. With their electrons kept, their levels moved by 0.05 eV (root mean square; 3% of r²SCAN's gap). With the hydroxyl, 13 r²SCAN levels differed in VASP by 0.02 eV (2% of the gap), and 11 lay on average 0.57 eV over the RPA's, HSE06's 0.36 over, DD-PBE0's 0.04 under and HISS's 0.06 over (19, 12, 1 and 2% of G₀W₀'s gap). The correction for images puts its whole charge at the H, which by a model of two point charges lowers its level by about 0.02 eV.", "diffusion": "The following tests are of the same methods in amorphous In–Ga–Zn oxides, and not in this film. In six cells of different compositions, r²SCAN's search went on with more starts at every O and about 70% more hops, but within its limits on which minima it pairs. That moved the barrier by at most 0.04 eV (3%), and D at 300 °C by at most 0.4 of a decade. An anneal by a learned potential, of 32 ps at up to 900 K, then led to a deeper site in two, by 0.12 and 0.18 eV (9 and 15% of the barrier, and about a decade in D), or in all six, by up to 0.5, if changes that span the cell count. In 14 cells the lowest site and the two weightiest saddles were converged again in a cell eight times as large, in r²SCAN at the lower cutoff and with no new search. The heights of 27 saddles moved by 0.12 eV (root mean square; 9% of the mean barrier), and by up to 0.3, while 1 didn't converge. None of those cells was of lowered density. Some of a site's depth in a hybrid may be a gain of the film's that r²SCAN lacks. The remaining tests were of single hops in such films. At the full cutoff and with opposite finite differences, 12 hops' r²SCAN prefactors moved by 0.08 of a decade (root mean square; 20%), but the harmonic approximation itself wasn't tested. At the same structures, 31 r²SCAN barriers differed in VASP by 0.05 eV (root mean square; 6%). Against the RPA at the same structures, 36 barriers of defects with H were on average 12% lower in r²SCAN, and 7 to 8% in HSE06 and DD-PBE0, while HISS's scattered by 12%. For 24 of bare vacancies, the root mean square difference was 5% in HSE06 and DD-PBE0, 10% in r²SCAN and 14% in HISS."}, "lab_check": {"sites": "Nothing that this method gives for defects in this film has been checked against measurements. Against six measured amorphous oxides with Sn or Mg, HSE06's gaps were on average 31% too narrow, and HISS's and DD-PBE0's 12 and 15% off (root mean squares). What follows is of the same method in oxides of In, Ga and Zn alone. We found no measured thermodynamic level or formation energy of this defect in an amorphous film, so those and their trends with composition are unchecked. r²SCAN and HSE06 make H a shallow donor in crystalline ZnO, In₂O₃ and β-Ga₂O₃, as H or muonium is observed to be, while DD-PBE0 and HISS put its (+1/−1) level 0.3 eV under β-Ga₂O₃'s conduction edge. In dense amorphous InGaZnO₄ each method makes the lowest H⁺ stabler than the lowest H⁻ up to the conduction edge, in all eight cells, and in HSE06 no neutral atom was stable at any of 58 sites, as measured carriers and muons imply. A hydroxyl beside two trapped electrons, which was searched after that check, is stabler than the cell's lowest H⁺ at the edge in one of them in DD-PBE0 and HISS, and in none in r²SCAN or HSE06. With no bar set, H⁻'s filled level there (at the 50 or so sites where it stood out from the valence band) was on average 27% shallower in HSE06 than a measured state that grows with H but may be OH's, and 3 to 6% deeper in HISS and DD-PBE0. Five of hydrogen's harmonic wavenumbers in crystalline ZnO and In₂O₃ were 5.3% from measured ones in r²SCAN (root mean square, with the stretches' anharmonicity taken out), which just misses our bar of 5%. HSE06's gap of amorphous InGaZnO₄ is 21% under measured ones, and DD-PBE0's and HISS's are 8 to 9% over.", "diffusion": "Nothing that this method gives for defects in this film has been checked against measurements. Against six measured amorphous oxides with Sn or Mg, HSE06's gaps were on average 31% too narrow, and HISS's and DD-PBE0's 12 and 15% off (root mean squares). What follows is of the same method in oxides of In, Ga and Zn alone. For H⁺ in crystalline In₂O₃, HSE06's diffusivity at 450 °C was 6 times the measured one, within our bar of 30 times, but its activation energy was 44% (0.21 eV) too high, which misses our bar of 25%. In amorphous InGaZnO₄, HSE06's diffusivity (a geometric mean of eight cells) was off from four measured ones by a factor of 12 (from the logarithms' root mean square), within the bar of 30, being about 12 times too low at 100 °C and 19 times too high at 400. Its activation energy was 54% (0.44 eV) over the slope through those four, which misses the bar of 25%, and the other methods' were 46 to 68% over. The search was widened after the first comparison, in which HSE06 had a factor of 14 and 61%. The four are from one study, by way of a later paper's figure, of films rich in H whose ratio we took to be 1:1:1, and don't lie on one line: deuterium's slope up to 200 °C is 0.89 eV, and H's from 300 °C is 1.29. In crystalline ZnO, where we set no bar as measured slopes disagree, HSE06's diffusivity at 300 °C was about 85 times two measured ones, which traps may lower. Models of films' anneals and transistors' drift that were built on like calculations have missed their tests against measurements."}, "density_g/cm³": 6.41, "cells": 6, "the level (+1/−1) between a cell's lowest forms, with H⁻ alone at −1, from the conduction edge, in eV": {"cells": 6, "mean": {"r²SCAN": 1.4, "HSE06": 1.29, "DD-PBE0": 0.95, "HISS": 0.93, "HSE06, relaxed": 1.23}, "standard_deviation": {"r²SCAN": 0.06, "HSE06": 0.07, "DD-PBE0": 0.07, "HISS": 0.13, "HSE06, relaxed": 0.08}, "least": {"r²SCAN": 1.33, "HSE06": 1.2, "DD-PBE0": 0.86, "HISS": 0.79, "HSE06, relaxed": 1.13}, "most": {"r²SCAN": 1.51, "HSE06": 1.37, "DD-PBE0": 1.04, "HISS": 1.12, "HSE06, relaxed": 1.33}}, "the level (+1/−1) between a cell's lowest forms, with the lower of H⁻ and a hydroxyl beside two trapped electrons, from the conduction edge, in eV": {"cells": 6, "mean": {"r²SCAN": 0.77, "HSE06": 0.65, "DD-PBE0": 0.32, "HISS": 0.37, "HSE06, relaxed": 0.6}, "standard_deviation": {"r²SCAN": 0.08, "HSE06": 0.13, "DD-PBE0": 0.14, "HSE06, relaxed": 0.14}, "least": {"r²SCAN": 0.7, "HSE06": 0.56, "DD-PBE0": 0.22, "HISS": 0.19, "HSE06, relaxed": 0.5}, "most": {"r²SCAN": 0.9, "HSE06": 0.91, "DD-PBE0": 0.59, "HISS": 0.81, "HSE06, relaxed": 0.87}, "note": "In 2 of those cells it rests on a trap that is shallow in r²SCAN, and half or more of such forms ionised in a larger cell of an In–Ga–Zn oxide."}, "a cell's lowest formation energy at charge +1, with the Fermi level at the conduction edge, in eV": {"cells": 6, "mean": {"r²SCAN": -1.98, "HSE06": -1.87, "DD-PBE0": -1.54, "HISS": -1.61, "HSE06, relaxed": -1.82}, "standard_deviation": {"r²SCAN": 0.1, "HSE06": 0.12, "DD-PBE0": 0.12, "HISS": 0.15, "HSE06, relaxed": 0.12}, "least": {"r²SCAN": -2.1, "HSE06": -1.97, "DD-PBE0": -1.64, "HISS": -1.74, "HSE06, relaxed": -1.92}, "most": {"r²SCAN": -1.83, "HSE06": -1.69, "DD-PBE0": -1.35, "HISS": -1.4, "HSE06, relaxed": -1.61}}, "a cell's lowest formation energy at charge −1 as H⁻, with the Fermi level at the conduction edge, in eV": {"cells": 6, "mean": {"r²SCAN": 0.83, "HSE06": 0.71, "DD-PBE0": 0.35, "HISS": 0.25, "HSE06, relaxed": 0.64}, "standard_deviation": {"r²SCAN": 0.19, "DD-PBE0": 0.24, "HISS": 0.34, "HSE06, relaxed": 0.24}, "least": {"r²SCAN": 0.6, "HSE06": 0.44, "DD-PBE0": 0.08, "HISS": -0.15, "HSE06, relaxed": 0.36}, "most": {"r²SCAN": 1.07, "HSE06": 0.98, "DD-PBE0": 0.64, "HISS": 0.7, "HSE06, relaxed": 0.93}}, "the long-range barrier at charge +1, in eV": {"cells": 6, "mean": {"r²SCAN": 1.31, "HSE06": 1.32, "DD-PBE0": 1.33, "HISS": 1.41, "HSE06, relaxed": 1.32}, "standard_deviation": {"r²SCAN": 0.16, "HSE06": 0.19, "DD-PBE0": 0.19, "HISS": 0.22, "HSE06, relaxed": 0.19}, "least": {"r²SCAN": 1.09, "HSE06": 1.13, "DD-PBE0": 1.13, "HISS": 1.18, "HSE06, relaxed": 1.12}, "most": {"r²SCAN": 1.57, "HSE06": 1.63, "DD-PBE0": 1.64, "HISS": 1.77, "HSE06, relaxed": 1.62}}, "D's activation energy from 100 to 400 °C, in eV": {"cells": 6, "mean": {"r²SCAN": 1.21, "HSE06": 1.26, "DD-PBE0": 1.26, "HISS": 1.32, "HSE06, relaxed": 1.26}, "standard_deviation": {"r²SCAN": 0.18, "HSE06": 0.19, "DD-PBE0": 0.19, "HISS": 0.25, "HSE06, relaxed": 0.19}, "least": {"r²SCAN": 0.95, "HSE06": 1.08, "DD-PBE0": 1.08, "HISS": 1.14, "HSE06, relaxed": 1.08}, "most": {"r²SCAN": 1.48, "HSE06": 1.61, "DD-PBE0": 1.61, "HISS": 1.79, "HSE06, relaxed": 1.6}}, "the formation energy at charge +1 at the top of the lowest way of hops across a cell, with the Fermi level at the conduction edge, in eV": {"cells": 6, "mean": {"r²SCAN": -0.67, "HSE06": -0.55, "DD-PBE0": -0.21, "HISS": -0.2, "HSE06, relaxed": -0.5}, "standard_deviation": {"r²SCAN": 0.12, "HSE06": 0.15, "DD-PBE0": 0.16, "HISS": 0.19, "HSE06, relaxed": 0.14}, "least": {"r²SCAN": -0.77, "HSE06": -0.79, "DD-PBE0": -0.46, "HISS": -0.55, "HSE06, relaxed": -0.71}, "most": {"r²SCAN": -0.45, "HSE06": -0.34, "DD-PBE0": 0.0, "HISS": 0.02, "HSE06, relaxed": -0.3}}, "log10 of D, in cm²/s, at 100 °C": {"cells": 6, "mean": {"r²SCAN": -18.1, "HSE06": -18.6, "DD-PBE0": -18.7, "HISS": -19.8, "HSE06, relaxed": -18.7}, "standard_deviation": {"r²SCAN": 2.0, "HSE06": 2.2, "DD-PBE0": 2.2, "HISS": 2.9, "HSE06, relaxed": 2.2}}, "log10 of D, in cm²/s, at 200 °C": {"cells": 6, "mean": {"r²SCAN": -14.6, "HSE06": -15.0, "DD-PBE0": -15.1, "HISS": -16.0, "HSE06, relaxed": -15.1}, "standard_deviation": {"r²SCAN": 1.5, "HSE06": 1.6, "DD-PBE0": 1.7, "HISS": 2.2, "HSE06, relaxed": 1.6}}, "log10 of D, in cm²/s, at 300 °C": {"cells": 6, "mean": {"r²SCAN": -12.4, "HSE06": -12.7, "DD-PBE0": -12.7, "HISS": -13.5, "HSE06, relaxed": -12.7}, "standard_deviation": {"r²SCAN": 1.2, "HSE06": 1.3, "DD-PBE0": 1.3, "HISS": 1.7, "HSE06, relaxed": 1.3}}, "log10 of D, in cm²/s, at 400 °C": {"cells": 6, "mean": {"r²SCAN": -10.8, "HSE06": -11.1, "DD-PBE0": -11.1, "HISS": -11.8, "HSE06, relaxed": -11.1}, "standard_deviation": {"r²SCAN": 1.0, "HSE06": 1.1, "DD-PBE0": 1.1, "HISS": 1.4, "HSE06, relaxed": 1.1}}, "log10 of D at the edge, in cm²/s, at 100 °C": {"cells": 6, "mean": {"r²SCAN": -18.1, "HSE06": -18.6, "DD-PBE0": -18.7, "HISS": -19.8, "HSE06, relaxed": -18.7}, "standard_deviation": {"r²SCAN": 2.0, "HSE06": 2.2, "DD-PBE0": 2.2, "HISS": 2.9, "HSE06, relaxed": 2.2}}, "log10 of D at the edge, in cm²/s, at 200 °C": {"cells": 6, "mean": {"r²SCAN": -14.6, "HSE06": -15.0, "DD-PBE0": -15.1, "HISS": -16.0, "HSE06, relaxed": -15.1}, "standard_deviation": {"r²SCAN": 1.5, "HSE06": 1.6, "DD-PBE0": 1.7, "HISS": 2.2, "HSE06, relaxed": 1.6}}, "log10 of D at the edge, in cm²/s, at 300 °C": {"cells": 6, "mean": {"r²SCAN": -12.4, "HSE06": -12.7, "DD-PBE0": -12.7, "HISS": -13.5, "HSE06, relaxed": -12.7}, "standard_deviation": {"r²SCAN": 1.2, "HSE06": 1.3, "DD-PBE0": 1.3, "HISS": 1.7, "HSE06, relaxed": 1.3}}, "log10 of D at the edge, in cm²/s, at 400 °C": {"cells": 6, "mean": {"r²SCAN": -10.8, "HSE06": -11.1, "DD-PBE0": -11.1, "HISS": -11.8, "HSE06, relaxed": -11.1}, "standard_deviation": {"r²SCAN": 1.0, "HSE06": 1.1, "DD-PBE0": 1.1, "HISS": 1.4, "HSE06, relaxed": 1.1}}, "r²SCAN's_energy_at_charge_+1,_over_its_cell's_mean,_by_the_metals_about_the_O_eV": {"Sn2": "-0.55, with a standard deviation of 0.28 over the 83 of 85 such O that have a value", "Sn3": "0.08, with a standard deviation of 0.40 over the 482 of 518 such O that have a value", "Sn4": "0.35, with a standard deviation of 0.47 over the 17 of 21 such O that have a value"}}